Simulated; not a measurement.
{"formula": "Ga3AlN4", "space_group": "P-43m", "property": "point defect", "of": {"defect": "Ga on Al's site"}, "method": {"name": "HSE06 supercell at one k-point, with the atoms held where r²SCAN left them after a search in PBEsol, and corrected for its size", "program": "VASP 6.6.1, with our DFT code for the band gap and the permittivities, and pydefect 0.10.1 for the correction", "known_error": "This sort of defect wasn't checked systematically, but donors' levels deeper than 0.1 eV were 0.3 eV from measured ones on average, and anion vacancies' 0.5 eV."}, "notes": ["VASP then ran HSE06 on one of the defect's structures and on the perfect cell, with the atoms held. Those are the states that were stable in r²SCAN or might become so, and the hybrid hasn't tested any other charge. The valence-band top is the perfect cell's highest level, moved by r²SCAN's step from its k-point to the true top, and the gap of 3.6 eV is HSE06's by our DFT code.", "An electron that might trap itself beside it wasn't sought. Only the nearest neighbours are listed, so longer bonds may be left out.", "The remaining notes are on the crystal's structure and ground state.", "The gap in r²SCAN is typically 20 to 30% too narrow, by our tests."], "caution": "Some of these results are doubtful; see the notes after them.", "structure": {"cell": {"a": 4.466}, "sites": [["Ga", "3c", 0, 0.5, 0.5], ["Al", "1a", 0, 0, 0], ["N", "4e", 0.2447, 0.2447, 0.2447]], "relaxed_in": "r²SCAN", "starting_structure": "a calculated one from the Open Quantum Materials Database"}, "values": {"host_band_gap_eV": 3.63, "stable_charges": [0], "transition_levels": []}, "ground_state": {"method": "r²SCAN", "program": "our DFT code", "energy_above_hull_meV_per_atom": 12, "magnetic_order": "none"}, "notes_on_the_results": {"notes": ["Charges from +2 to −2 were calculated, in a supercell of 72 atoms whose images lie 10.0 Å apart. There, at one mean-value k-point, away from Γ, VASP relaxed 13 defect structures with PBEsol, and then, with r²SCAN, the best at each charge that the defect held. A relaxation stops, often at its first step in the second functional, once it is predicted to gain under 4 meV more in the first or 8 meV in the second, and that gain is counted. One that runs out of steps may have up to 50 meV left. The size correction (after Kumagai and Oba) uses a static permittivity of 9.4.", "The defect is neutral at every Fermi level, with no level found in the gap. No positive state was found to be stable in the gap. No negative state was found to be stable in the gap.", "Counting from the valence-band top, the study from r²SCAN's energies, in the same gap, has no level in the gap.", "At a charge of 0, it has 4 N at 1.96 Å, where Al had 4 N at 1.89 Å.", "HSE06 often makes so wide a gap too narrow, by a few tenths of an eV or, in the widest, by over 2 eV, so levels may lie further from one edge or both than is given, and one just inside the true gap may be missed.", "The remaining notes are on the crystal's structure and ground state.", "Another structure of this formula, one from the Materials Project in space group Pm, lies 8 meV per atom below the crystal."]}, "run_times": {"this_property": ["Our DFT code, r²SCAN single point (8 atoms, 5×5×5 k-mesh): 5 s on 4 vCPUs (AMD EPYC).", "Our DFT code, HSE06 single point (8 atoms, 5×5×5 k-mesh): 6 s on 16 vCPUs (AMD EPYC).", "Our DFT code, r²SCAN single point with band energies (8 atoms, 256 k-points, bands at 4 k-points): 6 s on 4 vCPUs (AMD EPYC).", "Our DFT code, r²SCAN DFPT Γ-point phonons, permittivity and Born charges with their ground state (8 atoms, 256 k-points, further k-points of its own for the field's response): 11 s on 16 vCPUs (AMD EPYC).", "pydefect, finite-size charge corrections, 14 runs: 2 to 3 s each on 4 vCPUs (AMD EPYC), summing to 29 s.", "Its runs, timed or not, include those on the perfect crystal, and the semilocal search for the defect's structures."]}}